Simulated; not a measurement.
{"formula": "La(CN2)Br", "space_group": "P2_1/m", "property": "spin–orbit splittings at the band edges", "method": {"name": "r²SCAN with spin–orbit coupling", "program": "dft", "known_error": "In our tests on 11 semiconductors with no atom heavier than tellurium, r²SCAN's split-off energies were typically 5% under the measured ones (in Carrier and Wei, arXiv:cond-mat/0403409), while its gaps are usually too narrow, and its spin splittings have had only one test against measurement (Sakano et al., arXiv:1205.3005)."}, "notes": ["The bands, and so the gap, were made self-consistent with spin–orbit coupling, with no atom moved.", "The crystal has an inversion, which with time reversal keeps every level twofold, so no band's spins are split.", "Coordinates of k are in the reciprocal axes of the conventional cell.", "The remaining notes are on the crystal's structure and ground state.", "The gap in r²SCAN is typically 20 to 30% too narrow, by our tests."], "values": {"r²SCAN_gap_without_the_coupling_eV": 3.62, "r²SCAN_gap_with_the_coupling_eV": 3.61, "valence_top_at": "near k = (0.46, 0, −0.17)", "conduction_bottom_at": "Γ", "valence_spin_splitting_meV": 0, "valence_spin_splitting_coefficient_α_eV_Å": 0, "conduction_spin_splitting_meV": 0, "conduction_spin_splitting_coefficient_α_eV_Å": 0}, "structure": {"cell": {"a": 5.396, "b": 4.088, "c": 7.839, "beta": 99.84}, "sites": [["La", "2e", 0.177, 0.25, 0.2246], ["C", "2e", 0.3482, 0.25, 0.8634], ["N", "2e", 0.1255, 0.25, 0.8844], ["N", "2e", 0.5678, 0.25, 0.8471], ["Br", "2e", 0.7407, 0.25, 0.4527]], "relaxed_in": "r²SCAN", "starting_structure": "a calculated one, made by putting other elements into a structure from the Materials Project or the Crystallography Open Database and relaxing it with the learned potential PET-OMat"}, "ground_state": {"method": "r²SCAN", "program": "dft", "energy_above_hull_meV_per_atom": 0, "magnetic_order": "none"}, "notes_on_the_results": {"notes": ["Without the coupling, neither edge is a threefold level that lies clear of the other bands, so no split-off energy is given."]}, "run_times": {"this_property": ["r²SCAN+SOC single point with band energies (10 atoms, 60 k-points, with a search for the band edges over many further k-points): 13 s on 16 vCPUs (Intel Xeon)."]}}